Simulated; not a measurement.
{"formula": "Ca2Ni2In", "space_group": "Cmmm", "property": "plasma frequency and Fermi velocity", "method": {"name": "r²SCAN", "program": "The DFT code and BoltzTraP2 26.3.1", "known_error": "In our tests on 28 metals, its plasma frequencies missed the measured ones by 13% in the median and were mostly too high, most of all in the magnets Fe and FeSn, at 1.7 and 2.6 times the measured."}, "notes": ["BoltzTraP2 interpolated the bands from 6047 irreducible k-points. The sums over the Fermi surface are at 300 K, without spin–orbit coupling. The plasma frequency is Drude's, unscreened. All electrons are taken to have one mean free path λ, which isn't calculated. Correlations that make electrons heavier are left out.", "These are the figures of the magnetic order that is given, and can change much with that order."], "caution": "The crystal's structure or ground state is in some doubt; see the notes after the results.", "values": {"plasma_frequency_eV": 4.46, "rms_fermi_velocity_1e5_m_per_s": 5.02, "resistivity_times_mean_free_path_1e-16_ohm_m2": 13.8, "lowest_plasma_frequency_eV": 4.38, "highest_plasma_frequency_eV": 4.53, "resistivity_times_mean_free_path_along_best_axis_1e-16_ohm_m2": 12.3, "resistivity_times_mean_free_path_along_worst_axis_1e-16_ohm_m2": 15.6, "spin_polarisation_of_current_percent": 12}, "structure": {"cell": {"a": 3.89, "b": 13.334, "c": 4.123}, "sites": [["Ca", "4i", 0, 0.138, 0], ["Ni", "4j", 0, 0.2978, 0.5], ["In", "2c", 0.5, 0, 0.5]], "relaxed_in": "r²SCAN", "starting_structure": "a calculated one from the Alexandria database"}, "ground_state": {"method": "r²SCAN", "program": "dft", "energy_above_hull_meV_per_atom": 72, "magnetic_order": "ferromagnetic", "kind_of_order_is_decided_in_this_method": false}, "notes_on_the_results": {"notes": ["The plasma frequency is 4.53 eV along b, 4.48 along c and 4.38 along a, with a root mean square of 4.46.", "The resistivity times λ is 12.3 × 10⁻¹⁶ Ω m² along b, 13.7 along a and 15.6 along c, with a harmonic mean of 13.8.", "The mean plasma frequency is 3.33 eV for the majority spin and 2.96 eV for the minority spin, which add in squares. In these sums the two spins have 0.30 and 0.35 states per eV and atom, with root-mean-square velocities of 5.53 and 4.54 × 10⁵ m/s. With one relaxation time, the current's spin polarisation is 12%, in favour of the majority spin.", "The remaining notes are on the crystal's structure and ground state.", "Another structure of this formula, one built by analogy with a form of Ca₂Pd₂In, in space group C2/c, lies 39 meV per atom below the crystal.", "DFT often gives a metal weak moments that the real one lacks, so this one's may not be real."]}, "run_times": {"this_property": ["r²SCAN single point with band energies, 15 runs (5 atoms, 864 k-points, spin-polarised): from 14 s (bands at 132 k-points) to 43 s (bands at 840 k-points) on 16 vCPUs, summing to 6.4 min.", "BoltzTraP2, band interpolation and Boltzmann transport, 4 runs (5 atoms, 8 bands): from 15 s (132 irreducible k-points) to 46 s (2,244 irreducible k-points) on 4 vCPUs (Intel Xeon), summing to 97 s.", "BoltzTraP2, band interpolation and Boltzmann transport (5 atoms, 8 bands, 6,047 irreducible k-points): 2.1 min on 32 vCPUs (Intel Xeon).", "Together these used 2.9 vCPU-hours."]}}